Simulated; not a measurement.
{"formula": "Na3Tm2InSe6", "space_group": "C2/m", "property": "point defect", "of": {"defect": "Se vacancy", "site": ["Se", "8j", 0.2409, 0.3353, 0.7289]}, "method": {"name": "HSE06 supercell at one k-point, with the atoms held where r²SCAN+rVV10 left them after a search in PBEsol, and corrected for its size", "program": "VASP 6.6.1, with our DFT code for the band gap and the permittivities, and pydefect 0.10.1 for the correction", "known_error": "Seven anion vacancies' levels were 0.5 eV from measured ones on average."}, "notes": ["Only the nearest neighbours are listed, so longer bonds may be left out.", "The remaining notes are on the crystal's structure and ground state.", "Tm is calculated as trivalent, with its 4f electrons held in the core, so their moment and levels are left out. Its PAW file is pslibrary's, regenerated with an added f projector that was set by agreement with VASP.", "Tm's empty 4f level may really lie below the conduction band, and narrow the gap.", "The gap in r²SCAN+rVV10 is typically 20 to 30% too narrow, by our tests."], "caution": "Some of these results are doubtful; see the notes after them.", "values": {"host_band_gap_eV": 2.21, "stable_charges": [2, 0], "further_charges_may_be_stable": true, "transition_levels": [{"charges": "+2/0", "above_valence_band_eV": 1.42, "below_conduction_band_eV": 0.78}]}, "structure": {"cell": {"a": 6.973, "b": 12.076, "c": 7.272, "beta": 108.61}, "sites": [["Na", "2a", 0, 0, 0], ["Na", "4g", 0, 0.3342, 0], ["Tm", "4h", 0, 0.1667, 0.5], ["In", "2d", 0, 0.5, 0.5], ["Se", "4i", 0.247, 0, 0.7281], ["Se", "8j", 0.2409, 0.3353, 0.7289]], "relaxed_in": "r²SCAN+rVV10", "starting_structure": "a calculated one from the Alexandria database"}, "ground_state": {"method": "r²SCAN+rVV10", "program": "our DFT code", "energy_above_hull_meV_per_atom": 19, "magnetic_order_without_4f_moments": "none"}, "notes_on_the_results": {"notes": ["Charges from +2 to 0 were calculated, in a supercell of 48 atoms whose images lie 10.8 Å apart. There, at one mean-value k-point, away from Γ, VASP relaxed eight defect structures with PBEsol, and then, with r²SCAN+rVV10, the best at each charge that the defect held. A relaxation stops, often at its first step in the second functional, once it is predicted to gain under 4 meV more in the first or 8 meV in the second, and that gain is counted. One that runs out of steps may have up to 50 meV left. The size correction (after Kumagai and Oba) uses a static permittivity of 9.2 to 16.6 by axis. Of two sites it is on the one that is lowest at a charge of +2, by 0.02 eV in PBEsol. Its other charges were started only there, and on another site its levels may differ.", "VASP then ran HSE06 on three of the defect's structures and on the perfect cell, with the atoms held. Those are the states that were stable in r²SCAN or might become so, and the hybrid hasn't tested any other charge. The valence-band top is the perfect cell's highest level, moved by r²SCAN's step from its k-point to the true top, and the gap of 2.2 eV is HSE06's by our DFT code. The 4f electrons of Tm are held in the core, so any band edge, level or trapping that they would bring is left out.", "As the Fermi level rises through the gap, the defect's charge goes from +2 to 0. (+2/0) lies 1.42 eV above the valence-band top and 0.78 eV below the conduction-band bottom. It takes more than one electron at once (negative U), and there the charge +1 lies 0.20 eV higher. No negative state was found to be stable in the gap.", "Counting from the valence-band top, the study from r²SCAN+rVV10's energies, in the same gap, has (+2/0) at 1.28 eV.", "At a charge of +2, its nearest In (at first 2.79 Å away) moves about 0.35 Å outwards, its 2 nearest Tm (at first 2.82 Å away) move about 0.3 Å outwards, and its 3 nearest Na (at first 2.97 to 3.01 Å away) move about 0.2 Å outwards. At a charge of 0, one In atom nearby moves 1.1 Å towards the site, and then has 4 Se at 2.96 to 3.03 Å, 2 Tm at 3.53 to 3.56 Å and 2 Na at 3.56 Å.", "No run was made at a negative charge, since the search stops where PBEsol shows no level of the defect's own for more electrons, so such a state isn't ruled out."]}, "run_times": {"this_property": ["Our DFT code, r²SCAN single point, 2 runs (12 atoms): 21 s (32 k-points) and 47 s (135 k-points) on 4 vCPUs (Intel Xeon).", "Our DFT code, r²SCAN single point with band energies (12 atoms, 32 k-points, bands at 84 k-points): 12 s on 16 vCPUs (AMD EPYC).", "Our DFT code, r²SCAN single point with band energies, 3 runs (12 atoms): from 13 s (32 k-points, bands at 11 k-points) to 25 s (84 k-points, bands at 4 k-points) on 4 vCPUs (Intel Xeon), summing to 57 s.", "Our DFT code, HSE06 single point with band energies (12 atoms, 36 k-points, bands at 2 k-points): 97 s on 16 vCPUs (AMD EPYC).", "Our DFT code, r²SCAN DFPT Γ-point phonons, permittivity and Born charges with their ground state (12 atoms, 60 k-points, 320-point k-mesh for the field's response in a reduced basis): 15 min on 16 vCPUs (Intel Xeon).", "pydefect, finite-size charge corrections, 10 runs: 2 to 3 s each on 4 vCPUs (AMD EPYC), summing to 24 s.", "Its runs, timed or not, include those on the perfect crystal, and the semilocal search for the defect's structures."]}}